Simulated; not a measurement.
{"formula": "Cs2Na2B10O17", "space_group": "C2/c", "property": "band gap under pressure", "method": {"name": "r²SCAN, from cells of slightly less and more volume with the shape and atoms relaxed, at 0 K", "program": "dft", "known_error": "In our tests of r²SCAN on nine mostly stiff crystals without moments, the gap's dE/d ln V was on average 1.0 eV from the measured one and its dE/dP 7 meV per GPa, though a soft crystal's error per GPa can be many times that."}, "notes": ["The remaining notes are on the crystal's structure and ground state.", "The gap in r²SCAN is typically 20 to 30% too narrow, by our tests."], "structure": {"cell": {"a": 21.751, "b": 6.574, "c": 11.062, "beta": 105.41}, "sites": [["Cs", "8f", 0.0616, 0.1929, 0.0977], ["Na", "8f", 0.2339, 0.0405, 0.184], ["B", "8f", 0.0558, 0.2994, 0.7381], ["B", "8f", 0.1463, 0.3204, 0.6434], ["B", "8f", 0.1566, 0.1365, 0.8523], ["B", "8f", 0.168, 0.2221, 0.4396], ["B", "8f", 0.1814, 0.4273, 0.007], ["O", "4e", 0, 0.6119, 0.25], ["O", "8f", 0.0791, 0.3621, 0.6422], ["O", "8f", 0.0853, 0.1565, 0.8226], ["O", "8f", 0.1462, 0.1761, 0.5404], ["O", "8f", 0.1733, 0.0818, 0.3533], ["O", "8f", 0.1747, 0.4825, 0.1216], ["O", "8f", 0.1818, 0.2262, 0.979], ["O", "8f", 0.1822, 0.2333, 0.7596], ["O", "8f", 0.185, 0.4222, 0.4201]], "relaxed_in": "r²SCAN", "starting_structure": "a measured one from the Crystallography Open Database"}, "values": {"gap_slope_with_pressure_meV_per_GPa": 159, "gap_slope_with_log_volume_eV": -4.88, "least_direct_gap_slope_with_log_volume_eV": -4.95, "hydrostatic_bulk_modulus_GPa": 30.6}, "ground_state": {"method": "r²SCAN", "program": "dft", "energy_above_hull_meV_per_atom": 0, "band_gap_eV": 5.39, "magnetic_order": "none"}, "notes_on_the_results": {"notes": ["With 2% less and more volume (steps of 0.02 in ln V), and the shape and atoms relaxed, the pressure changes by +0.66 and −0.56 GPa, which is a bulk modulus of 30.6 GPa. Each 1% of volume changes a by 0.43%, b by 0.14% and c by 0.23%, and the angles too.", "The r²SCAN gap changes by +100 meV when squeezed and by −95 meV when stretched, so dE/d ln V is −4.88 eV and dE/dP is 159.2 meV per GPa.", "The least direct gap changes by +101 meV when squeezed and by −97 meV when stretched, so its dE/d ln V is −4.95 eV and its dE/dP is 161.5 meV per GPa."]}, "run_times": {"this_property": ["r²SCAN relaxation in a fixed cell, 7 runs (62 atoms, 72 k-points): from 58 s (5 steps) to 2.4 min (6 steps) on 16 vCPUs (Intel Xeon), summing to 10 min.", "r²SCAN single point with band energies, 3 runs (62 atoms, 16 k-points, bands at 26 k-points): 25 to 31 s each on 16 vCPUs (Intel Xeon), summing to 82 s.", "Together these used 3.1 vCPU-hours."]}}